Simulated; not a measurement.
{"formula": "Ti2Ga3Al3", "space_group": "Pmmm", "property": "relaxed structure and formation energy", "method": {"name": "r²SCAN", "program": "dft", "known_error": "On alloys and other crystals with few anions or none in our tests, it missed measured formation enthalpies by 0.05 eV per atom and volumes by 1.5% on average. Its competing phases and elements may have used any of our builds. Put on one zero, their energies agreed within 0.13 meV per atom in nine of ten, but about one magnetic run in fifty ended in another state."}, "notes": ["A learned potential took the relaxation's first steps, and DFT finished it. No distortion of lower symmetry was looked for, except any that an order of spins or orbitals brings, so the crystal may be unstable against one.", "The hull is built from a list of measured and predicted phases of these elements, in the same method. Most of those were relaxed by a learned potential and then loosely by DFT, which in a few left the potential's cell as it was.", "In our tests the cohesive energies of 22 transition metals missed by 0.4 eV per atom on average, and a compound carries its elements' errors in proportion.", "The states at the Fermi level are averaged over about 0.1 eV.", "A label such as Ga1 counts that element's sites, in the structure's order.", "The formation energy is relative to ω-Ti (lower in r²SCAN than its usual form), α-Ga and fcc Al.", "Our list of phases has no other structure of this formula, so none was compared."], "structure": {"cell": {"a": 3.929, "b": 3.952, "c": 7.875}, "sites": [["Ti", "2q", 0, 0, 0.2439], ["Ga", "1b", 0.5, 0, 0], ["Ga", "2t", 0.5, 0.5, 0.257], ["Al", "1d", 0.5, 0, 0.5], ["Al", "1e", 0, 0.5, 0], ["Al", "1g", 0, 0.5, 0.5]], "relaxed_in": "r²SCAN", "before_relaxation": {"source": "a calculated one from the Alexandria database", "space_group": "Pmmm", "cell": {"a": 3.956, "b": 3.983, "c": 7.962}, "sites": [["Ti", "2q", 0, 0, 0.2466], ["Ga", "1b", 0.5, 0, 0], ["Ga", "2t", 0.5, 0.5, 0.2552], ["Al", "1d", 0.5, 0, 0.5], ["Al", "1e", 0, 0.5, 0], ["Al", "1g", 0, 0.5, 0.5]]}}, "values": {"formation_energy_eV_per_atom": -0.381, "energy_above_hull_meV_per_atom": 57, "cohesive_energy_eV_per_atom": 3.96, "band_gap_eV": 0.0, "states_at_fermi_level_per_eV_per_atom": 0.54, "unenhanced_sommerfeld_coefficient_mJ_per_K2_per_mol_of_atoms": 1.27, "density_g_per_cm3": 5.24, "volume_Å3_per_atom": 15.29, "magnetic_order": "none", "dimensions_of_bonding": 3, "is_polar": false, "nearest_neighbours_Å": {"Ga–Al": 2.74, "Ti–Ga": 2.75, "Ti–Al": 2.76}, "neighbours": {"Ti": "6 Ga (2 at 2.75 and 4 at 2.79 Å) and 6 Al (2 at 2.76 and 4 at 2.82 Å) [cuboctahedron]", "Ga1": "4 Ti at 2.75 Å, 4 Al at 2.79 Å and 4 Ga at 2.83 Å [cuboctahedron]", "Ga2": "6 Al (2 at 2.74, 2 at 2.75 and 2 at 2.82 Å), 4 Ti at 2.79 Å and 2 Ga at 2.83 Å [cuboctahedron]", "Al1": "4 Ga at 2.75 Å, 4 Al at 2.79 Å and 4 Ti at 2.82 Å [cuboctahedron]", "Al2": "4 Ti at 2.76 Å and 8 Ga (4 at 2.79 and 4 at 2.82 Å) [cuboctahedron]", "Al3": "4 Ga at 2.74 Å, 4 Al at 2.79 Å and 4 Ti at 2.82 Å [cuboctahedron]"}, "shortest_distances_of_other_pairs_Å": {"Ti–Ti": 3.84}, "lowest_mixture_of_other_formulas": [{"formula": "TiGaAl2", "space_group": "I4/mmm", "share_of_atoms": 0.5, "formation_energy_eV_per_atom": -0.44, "structure_is_from": "OQMD"}, {"formula": "TiGa2Al", "space_group": "I-4m2", "share_of_atoms": 0.5, "formation_energy_eV_per_atom": -0.436, "structure_is_from": "OQMD"}], "energy_above_that_mixture_meV_per_atom": 57}, "notes_on_the_results": {"notes": ["No lower state came from starting with parallel or opposed spins."]}, "run_times": {"relaxation_and_ground_state": ["The learned potential PET-MAD, first guess at the structure, which DFT may not use (8 atoms): 18 s on 4 vCPUs (AMD EPYC).", "r²SCAN single point, 8 runs (8 atoms): from 7 s (294 k-points, light settings) to 20 s (294 k-points, spin-polarised, light settings) on 4 vCPUs (AMD EPYC), summing to 92 s.", "r²SCAN single point, 4 runs (16 atoms, spin-polarised, light settings): from 6 s (160 k-points) to 9 s (147 k-points) on 16 vCPUs (AMD EPYC), summing to 28 s.", "r²SCAN relaxation, 2 runs (8 atoms, 5 steps): 9 s (294 k-points) and 13 s (700 k-points) on 16 vCPUs (AMD EPYC).", "r²SCAN single point with band energies (8 atoms, 392 k-points, bands at 296 k-points): 7 s on 16 vCPUs (AMD EPYC).", "Together these used 23 vCPU-minutes."]}}